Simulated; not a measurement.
{"formula": "PtAu8", "space_group": "I4/mmm", "property": "plasma frequency and Fermi velocity", "method": {"name": "r²SCAN", "program": "The DFT code and BoltzTraP2 26.3.1", "known_error": "In our tests on 28 metals, its plasma frequencies missed the measured ones by 13% in the median and were mostly too high, most of all in the magnets Fe and FeSn, at 1.7 and 2.6 times the measured."}, "notes": ["BoltzTraP2 interpolated the bands from 134 irreducible k-points. The sums over the Fermi surface are at 300 K, without spin–orbit coupling. The plasma frequency is Drude's, unscreened. All electrons are taken to have one mean free path λ, which isn't calculated. Correlations that make electrons heavier are left out."], "structure": {"cell": {"a": 8.628, "c": 4.166}, "sites": [["Pt", "2a", 0, 0, 0], ["Au", "8h", 0.3348, 0.3348, 0], ["Au", "8i", 0.3319, 0, 0]], "relaxed_in": "r²SCAN", "starting_structure": "a calculated one from the Alexandria database"}, "values": {"plasma_frequency_eV": 6.84, "rms_fermi_velocity_1e5_m_per_s": 11.0, "resistivity_times_mean_free_path_1e-16_ohm_m2": 12.2, "lowest_plasma_frequency_eV": 6.25, "highest_plasma_frequency_eV": 7.12, "resistivity_times_mean_free_path_along_best_axis_1e-16_ohm_m2": 11.4, "resistivity_times_mean_free_path_along_worst_axis_1e-16_ohm_m2": 14.2}, "ground_state": {"method": "r²SCAN", "program": "dft", "energy_above_hull_meV_per_atom": 5, "magnetic_order": "none"}, "notes_on_the_results": {"notes": ["The plasma frequency is 7.12 eV in the ab plane and 6.25 along c, with a root mean square of 6.84. On their own k-mesh, these sums have 0.25 states per eV and atom at the Fermi level.", "The resistivity times λ is 11.4 × 10⁻¹⁶ Ω m² in the ab plane and 14.2 along c, with a harmonic mean of 12.2."]}, "run_times": {"this_property": ["r²SCAN single point with band energies (9 atoms, 320 k-points, bands at 78 k-points): 15 s on 4 vCPUs (AMD EPYC).", "r²SCAN single point with band energies, 2 runs (9 atoms, 320 k-points): 10 s (bands at 134 k-points) and 15 s (bands at 320 k-points) on 16 vCPUs (AMD EPYC).", "BoltzTraP2, band interpolation and Boltzmann transport, 2 runs (9 atoms, 6 bands): 16 s (134 irreducible k-points) and 17 s (78 irreducible k-points) on 4 vCPUs (AMD EPYC).", "Together these used 9.9 vCPU-minutes."]}}